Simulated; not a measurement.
{"formula": "AgIn2Ga5", "space_group": "P2_1/m", "property": "Bader charges", "method": {"name": "r²SCAN, with Bader's analysis of the density", "program": "our DFT code", "known_error": "In our tests on over 100 crystals, our DFT code's and VASP's mean charges of an element differed by 0.01 e in the median, and by about 0.3 e at most, in perchlorates, where our DFT code's match a calculation with all the electrons."}, "notes": ["Sites are numbered by element in the order of the structure's list, and are given only where an element's atoms differ by 0.05 e or more.", "A Bader charge is not an oxidation state: in a salt it's usually smaller, and in an alloy it also counts how the atoms share the space.", "Our own script averages the atoms' charges, and gives any maximum of the density on a bond between two like atoms of a non-metal or metalloid to those atoms.", "Electrons between the atoms, as in an electride, count as an atom's unless the density has a maximum there."], "structure": {"cell": {"a": 4.064, "b": 9.656, "c": 8.541, "beta": 103.25}, "sites": [["Ag", "2e", 0.4577, 0.25, 0.9202], ["In", "2a", 0, 0, 0], ["In", "2e", 0.8221, 0.25, 0.6459], ["Ga", "2e", 0.6199, 0.25, 0.2285], ["Ga", "4f", 0.2002, 0.1129, 0.3969], ["Ga", "4f", 0.3532, 0.0342, 0.7116]], "relaxed_in": "r²SCAN", "starting_structure": "a calculated one from the Alexandria database"}, "values": {"mean_charges_e": {"Ag": -0.36, "In": 0.36, "Ga": -0.07}, "charges_of_unlike_sites_e": {"Ga1": 0.07, "Ga2": -0.1, "Ga3": -0.12}, "mean_basin_volumes_Å3": {"Ag": 22.7, "In": 23.3, "Ga": 18.8}}, "ground_state": {"method": "r²SCAN", "program": "our DFT code", "energy_above_hull_meV_per_atom": 100, "magnetic_order": "none"}, "run_times": {"this_property": ["Our DFT code, r²SCAN single point with Bader charges (16 atoms, 288 k-points): 27 s on 16 vCPUs (AMD EPYC)."]}}